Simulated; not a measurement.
{"property": "adsorption energy", "adsorbate": "Ru(C6H6)(chd)", "adsorbate_name": "(benzene)(1,3-cyclohexadiene)ruthenium", "adsorbate_formula": "C12H14Ru", "surface": "amorphous SiO₂ with 4.1 OH per nm²", "series": ["Adsorption of compounds of Ru on amorphous SiO₂ with 4.1 OH per nm², changing the ligands", "Adsorption of Ru(C6H6)(chd) on hydroxylated amorphous oxides, changing the oxide", "Adsorption of Ru(C6H6)(chd) on the metals, nitrides and oxides that meet in selective deposition, changing the surface", "Adsorption of Ru(C6H6)(chd) on amorphous SiO₂, changing how the surface is ended"], "definition": "The energy of the slab with one adsorbate, less those of the relaxed clean slab and the free adsorbate, so that a negative one means binding. It has no zero-point, thermal or spin–orbit term.", "method": "Plane-wave PAW DFT, with a dipole correction and Gaussian smearing of 0.01 eV, extrapolated to none. r²SCAN+rVV10 relaxed the slabs at a cutoff of 570 eV with the Γ point. rev-vdW-DF2, RPBE-D3, HSE06-D3 and ωB97M-V are self-consistent single points on those structures, at 510 eV (570 for ωB97M-V). D3 is the dftd3 library's, with zero damping for RPBE and Becke–Johnson damping for HSE06. The free adsorbate is in a box, at Γ, relaxed from a conformer that the learned potential OrbMol chose. The DFT code's cutoffs are the middle of a smooth edge, and its single points have its search for lower electronic states. The slab's runs have no spin, and that with the adsorbate was tested for a magnetic state.", "slab": "The slab was cut from a glass that the learned potential PET-MAD-S 1.6 quenched from the melt, and that r²SCAN+rVV10 relaxed to zero stress. Its lower part is held, and the cut bonds there are capped with H or OH. That potential chose which silanols to condense, and annealed the top, and r²SCAN+rVV10 then chose among several forms. Its cell has 60 O, 29 Si and 12 H, and one adsorbate on one side, which is 0.69 per nm².", "search": "The learned potential PET-MAD with D3 and another learned potential proposed poses from 240 starts and 48 further moves. DFT took a few steps in 14 trials, and went on to relax 3. The search was for the whole molecule, and didn't look for its reactions, whose products may lie much lower. A further search with PET-MAD, from 80 more starts, let the molecule's ligands slip on its metal, and DFT's trials include its best whole poses. Starts were put in contact, so a barrier may lie between the gas and a structure here.", "known_errors": "Against 14 measured energies of small molecules on hydroxylated silica, r²SCAN+rVV10 failed our check. It missed them by 0.51 eV on average (95% of their mean), mostly binding too strongly, and changes between like cases by 0.30 eV (326%). The other methods' errors in the energies were 83% in rev-vdW-DF2, 78% in RPBE-D3, 101% in HSE06-D3 and 93% in ωB97M-V. All but one of those cases set a powder against the best site of a small patch of glass, which has deep hollows and strained Si. They leave out additions across a Si–O bond, by a rule made after the first results. On quartz, the one crystal, r²SCAN+rVV10's error was 5%. None of those adsorbates had Ru. In 76 adsorptions of molecules on silicon and, less often, its oxide and nitride, mostly weak ones, the mean differences from our values corrected to CCSD(T) were 8% (0.05 eV) for r²SCAN+rVV10, 10% for rev-vdW-DF2, 12% for ωB97M-V, 15% for RPBE-D3 and 17% for HSE06-D3. In 70 random cases, two searches that were at least as thorough as this one differed by over 0.05 eV in five (by up to 1.2 eV, or about 50%), and in a sixth only one of them found a minimum with the molecule whole. So a lower structure is missed in a few per cent or more. In 25 cases, 1.3 to 2 times the area moved the energy by 0.02 eV on average (1%), and 0.19 at most. In 27 cases on nine crystalline faces, a slab half as thick again moved it by 0.01 eV on average (1%) and 0.08 at most, but on rutile TiO₂(110) the thickness moved it by up to 0.3 eV (12%). ", "notes": ["This is one patch of 1.5 nm² of one glass, whose sites differ from each other and from other patches'. It has strained small rings, and hollows about 5 Å deep.", "The energies here count from a higher, metastable form."], "adsorption_energy_eV": {"r²SCAN+rVV10": -1.07, "rev-vdW-DF2": -0.93, "RPBE-D3": -1.05, "HSE06-D3": -1.13, "ωB97M-V": -1.16}, "agreement": "The 5 functionals agree on the sign. They span 0.23 eV, or 21% of r²SCAN+rVV10's value.", "log10_of_the_desorption_rate_per_s": {"about": "Only an estimate, which takes the binding energy for the barrier. Its prefactor of 1e16 per second is assumed, and could be off by two or three powers of ten. Each 0.1 eV of error in the energy is about another, and r²SCAN+rVV10 mostly binds too strongly, so the true rate is probably higher, and may lie outside the range. A reaction may come first.", "150 °C": {"r²SCAN+rVV10": 3, "range_over_the_functionals": [2, 5]}, "300 °C": {"r²SCAN+rVV10": 7, "range_over_the_functionals": [6, 8]}}, "in_r²SCAN+rVV10": {"geometry": {"about": "A bond here is a distance within 0.4 Å of the sum of two covalent radii, or 0.3 Å with H.", "binding": "No atom of it is within bonding distance of the surface, and it has no ordinary hydrogen bond.", "pair_that_comes_nearest_to_a_bond_ang": {"adsorbate Ru to surface H": 2.7}, "height_of_its_lowest_C_over_the_outermost_O_ang": -0.85, "its_most_changed_bonds_free_and_adsorbed_ang": {"Ru–C": [[2.157, 2.196], [2.158, 2.181], [2.242, 2.262], [2.128, 2.11]]}, "largest_move_in_the_slab_but_for_H_ang": {"O": 0.24}, "shortest_distance_to_its_periodic_images_ang": 5.61}, "parts_of_the_energy_eV": {"straining_the_slab": 0.14, "straining_the_adsorbate": 0.1, "between_its_periodic_images_without_the_slab": -0.01, "joining_the_two_in_those_shapes": -1.3}, "rVV10's_term_within_the_whole_eV": -0.53, "bader_charges_e": {"net_on_the_adsorbate's_atoms": 0.09}, "dipole_of_the_free_adsorbate_debye": 1.5, "shift_of_the_vacuum_level_on_adsorption_eV": -0.23, "other_relaxed_structures": [{"binding": "No atom of it is within bonding distance of the surface, and it has no ordinary hydrogen bond.", "energy_from_the_same_zero_eV": -1.03}], "structure": {"about": "In Å, from the slab's nearest atom, with z along the outward normal.", "cell_ang": [[12.048, 0.0, 0.0], [-0.184, 12.041, 0.0], [0.0, 0.0, 32.0]], "adsorbate": ["Ru 2.09 1.65 1.29", "C 4.29 1.48 0.99", "C 3.86 2.70 0.41", "C 2.81 2.70 -0.54", "C 2.19 1.49 -0.92", "C 2.66 0.27 -0.36", "C 3.72 0.26 0.56", "H 5.08 1.49 1.73", "H 4.31 3.64 0.72", "H 2.48 3.64 -0.94", "H 1.37 1.48 -1.63", "H 2.17 -0.66 -0.62", "H 4.05 -0.67 0.99", "C -0.84 1.32 2.25", "C -0.59 2.81 2.52", "C 0.89 3.12 2.40", "C 1.76 2.36 3.25", "C 1.51 0.96 3.21", "C 0.48 0.57 2.29", "H -1.54 0.89 2.97", "H -1.31 1.19 1.27", "H -1.18 3.44 1.85", "H -0.91 3.06 3.54", "H 1.14 4.17 2.28", "H 2.59 2.78 3.82", "H 2.13 0.26 3.74", "H 0.40 -0.50 2.11"], "nearest_atoms_of_the_slab": ["H 0.00 0.00 0.00", "H 0.35 3.32 0.08", "O -0.23 -0.80 -0.49", "H -2.19 3.37 -0.38", "O -0.36 3.71 -0.47", "O 2.51 5.66 -2.58", "O -0.77 0.32 -2.85", "O 2.26 3.07 -3.67", "O 2.48 0.39 -4.05", "Si 1.72 4.61 -3.55", "O 3.50 -1.94 -3.00", "Si 1.85 1.79 -4.62", "O 0.74 6.17 -0.82", "Si -0.27 5.03 -1.41", "O 0.23 4.61 -2.93", "O -3.11 3.55 -0.65", "H -3.97 2.19 -0.18", "O -4.27 1.27 -0.08", "O 0.23 1.76 -4.71", "O 5.30 -2.88 -1.32", "Si -1.20 -0.82 -1.78", "O -2.74 -0.51 -1.42", "Si 1.71 6.92 -1.89", "Si 2.55 -1.24 -4.12", "O 6.78 -0.79 -1.31", "O 3.01 -4.07 -1.38", "O 1.07 -1.79 -3.87", "Si 4.10 -3.29 -2.31"]}}, "orbital_levels_from_the_vacuum_eV": {"about": "A thin slab's edges differ from a thick crystal's, and may be those of either face. An empty level within 1.2 eV of the vacuum is left out.", "r²SCAN+rVV10": {"clean_slab_over_the_whole_zone": {"highest_filled": -8.15, "lowest_empty": -1.94}, "free_adsorbate": {"highest_filled": -4.54}, "with_the_adsorbate_on_the_mesh": {"highest_filled": -5.08, "lowest_empty": -1.69, "shares_of_those_on_the_adsorbate": [0.92, 0.06]}}, "HSE06": {"clean_slab_over_the_whole_zone": {"highest_filled": -9.09, "lowest_empty": -1.75}, "free_adsorbate": {"highest_filled": -5.0}, "with_the_adsorbate_on_the_mesh": {"highest_filled": -5.53, "lowest_empty": -1.5, "shares_of_those_on_the_adsorbate": [0.91, 0.06]}}}, "runs_below": "They are those on the slab with its adsorbate, and any that ran out of memory. The references' had like inputs, and are left out with their warnings. The first steps were stopped after six on purpose, which the DFT code can call a failure.", "run_times": ["relaxations with a learned potential, and not DFT (128 atoms): 35 s on one shared H100.", "search for poses with the learned potential PET-MAD-S 1.6.0 and D3, 2 runs (128 atoms): 1,994 to 2,041 s each on 16 vCPUs (AMD EPYC).", "r²SCAN+rVV10 first steps from several poses in the DFT code, 4 runs (128 atoms): 208 to 523 s each on 8 vCPUs (AMD EPYC, Intel Xeon).", "r²SCAN+rVV10 relaxation, 3 runs (128 atoms): 200 to 324 s each on 8 vCPUs (AMD EPYC).", "run in the DFT code that needed more memory: 163 s on 8 vCPUs (AMD EPYC).", "r²SCAN+rVV10 single point (128 atoms): 214 s on 16 vCPUs (AMD EPYC).", "r²SCAN+rVV10 single point (128 atoms): 269 s on 8 vCPUs (AMD EPYC).", "rev-vdW-DF2 and RPBE single points (128 atoms): 51 s on 8 vCPUs (AMD EPYC).", "HSE06 single point (128 atoms): 14 s on one H200.", "ωB97M-V single point (128 atoms): 25 s on one H200."]}